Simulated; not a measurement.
{"formula": "Ca2Ag5Ga2", "space_group": "P4/mmm", "property": "Bader charges", "method": {"name": "r²SCAN, with Bader's analysis of the density", "program": "our DFT code", "known_error": "In our tests on over 100 crystals, our DFT code's and VASP's mean charges of an element differed by 0.01 e in the median, and by about 0.3 e at most, in perchlorates, where our DFT code's match a calculation with all the electrons."}, "notes": ["Sites are numbered by element in the order of the structure's list, and are given only where an element's atoms differ by 0.05 e or more.", "A Bader charge is not an oxidation state: in a salt it's usually smaller, and in an alloy it also counts how the atoms share the space.", "Our own script averages the atoms' charges, and gives any maximum of the density on a bond between two like atoms of a non-metal or metalloid to those atoms.", "Electrons between the atoms, as in an electride, count as an atom's unless the density has a maximum there."], "values": {"mean_charges_e": {"Ca": 1.42, "Ag": -0.51, "Ga": -0.14}, "charges_of_unlike_sites_e": {"Ca1": 1.38, "Ca2": 1.45, "Ag1": -0.45, "Ag2": -0.53}, "mean_basin_volumes_Å3": {"Ca": 14.0, "Ag": 23.1, "Ga": 20.4}}, "structure": {"cell": {"a": 4.437, "c": 9.371}, "sites": [["Ca", "1a", 0, 0, 0], ["Ca", "1b", 0, 0, 0.5], ["Ag", "1c", 0.5, 0.5, 0], ["Ag", "4i", 0, 0.5, 0.2226], ["Ga", "2h", 0.5, 0.5, 0.3665]], "relaxed_in": "r²SCAN", "starting_structure": "a calculated one from the Alexandria database"}, "ground_state": {"method": "r²SCAN", "program": "our DFT code", "energy_above_hull_meV_per_atom": 81, "magnetic_order": "none"}, "run_times": {"this_property": ["Our DFT code, r²SCAN single point with Bader charges (9 atoms, 486 k-points): 30 s on 4 vCPUs (AMD EPYC)."]}}